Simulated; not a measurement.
{"formula": "NiFe2Cl8", "space_group": "C2/m", "property": "Bader charges", "method": {"name": "r²SCAN+U+rVV10 (U = 2.4 eV on Ni and 2.5 eV on Fe), with Bader's analysis of the density", "program": "our DFT code", "known_error": "In our tests on over 100 crystals, our DFT code's and VASP's mean charges of an element differed by 0.01 e in the median, and by about 0.3 e at most, in perchlorates, where our DFT code's match a calculation with all the electrons."}, "notes": ["Sites are numbered by element in the order of the structure's list, and are given only where an element's atoms differ by 0.05 e or more.", "A Bader charge is not an oxidation state: in a salt it's usually smaller, and in an alloy it also counts how the atoms share the space.", "Our own script averages the atoms' charges, and gives any maximum of the density on a bond between two like atoms of a non-metal or metalloid to those atoms.", "The remaining notes are on the crystal's structure and ground state.", "In our tests on five chlorides and bromides, the gap in r²SCAN with a U was up to 1.5 eV too narrow.", "r²SCAN+U+rVV10 can choose the wrong magnetic order, or give one to a crystal that really has none."], "caution": "The crystal's structure or ground state is in some doubt; see the notes after the results.", "structure": {"cell": {"a": 12.577, "b": 7.336, "c": 5.904, "beta": 92.79}, "sites": [["Ni", "2a", 0, 0, 0], ["Fe", "4i", 0.1713, 0, 0.6183], ["Cl", "4i", 0.1626, 0, 0.2403], ["Cl", "4i", 0.337, 0, 0.7234], ["Cl", "8j", 0.0799, 0.2289, 0.7688]], "relaxed_in": "r²SCAN+U+rVV10 (U = 2.4 eV on Ni and 2.5 eV on Fe)", "starting_structure": "a calculated one from the Alexandria database"}, "values": {"mean_charges_e": {"Ni": 1.18, "Fe": 1.6, "Cl": -0.55}, "charges_of_unlike_sites_e": {"Cl1": -0.57, "Cl2": -0.51, "Cl3": -0.55}, "mean_basin_volumes_Å3": {"Ni": 10.2, "Fe": 11.1, "Cl": 29.8}}, "ground_state": {"method": "r²SCAN+U+rVV10", "program": "our DFT code", "energy_above_hull_meV_per_atom": 70, "magnetic_order": "antiferromagnetic"}, "notes_on_the_results": {"notes": ["The remaining notes are on the crystal's structure and ground state.", "The crystal's relaxation moved far from the starting structure."]}, "run_times": {"this_property": ["Our DFT code, r²SCAN+U+rVV10 single point with Bader charges (22 atoms, 80 k-points, spin-polarised): 89 s on 16 vCPUs (Intel Xeon)."]}}